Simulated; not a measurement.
{"property": "migration barrier of a dopant or an impurity", "host": "W", "host_structure": "bcc", "guest": "Re", "defect": "Re on a site of W, paired with a vacancy of W", "definition": "The highest point of the lowest path that was found on which the guest can travel without end in at least one direction, counted from the defect's lowest form (a form is a relaxed local minimum). As for diffusion in equilibrium, the path needn't pass through that form, though a guest that starts there has to get out of it first. Only paths on which the vacancy stays within 4.5 Å of the guest's site count, so the path has any way that the vacancy needs round the guest as well as their exchange. It leaves out the energy to form the vacancy.", "method": "Plane-wave PAW DFT in our DFT code, on the host's r²SCAN lattice, with the supercell fixed and all atoms free. Forms were relaxed from many starts and joined by climbing-image elastic bands, in r²SCAN at 420 eV, in 128 sites with 2×2×2 k-points. In all it took 11 relaxations and 10 bands in r²SCAN. r²SCAN's barrier is from single points on the deciding structures, at 520 eV with 4×4×4 k-points. It has no spin polarisation. There is no zero-point, thermal, spin–orbit or added dispersion term.", "known_errors": "r²SCAN missed 10 measured activation energies of solutes in Cu and Al by 0.23 eV on average (at worst 0.56 too low). No other host was checked. The search can miss a lower form or path. A second one, with other random starts and twice the effort, moved 3 of 97 barriers by over 0.1 eV. VASP, on the same structures, came within 0.02 eV of 18 r²SCAN barriers of closed-shell defects in hosts with a gap, on average, and 0.11 at worst.", "doubts": ["Some of these results are doubtful; see the notes after them."], "migration_barrier_eV": {"r2SCAN": 2.02}, "r2SCAN_barrier_is_for_travel": "in all three dimensions", "highest_hop_in_which_the_guest_moves": {"top_over_the_lowest_form_eV": {"r2SCAN": 2.02}, "top_over_its_own_lower_end_in_r2SCAN_as_relaxed_eV": 1.75}, "diffusion_by_thermal_vacancies": {"about": "The activation energy is the formation energy, less the binding (positive if they attract), plus the migration barrier, all in r²SCAN.", "r2SCAN_vacancy_formation_eV": 3.67, "r2SCAN_binding_of_the_lowest_pair_eV": 0.2, "r2SCAN_activation_energy_eV": 5.49}, "directions": {"about": "These are r²SCAN's as relaxed, and those by extent count from form A. Directions and planes are in the conventional cell, and stand for their equivalents, which together may span more dimensions than one path does. All but the lowest had a lighter search, and so are upper bounds.", "r2SCAN_barriers_by_extent_of_travel_eV": {"in all three dimensions": 1.74}}, "path": {"about": "Structures and energies here are r²SCAN's as relaxed, before the final single points, and energies count from form A. A letter stands for all of a form's copies by symmetry, and a hop may be taken either way. Up to five of the lowest forms are listed, with those on the path. Other atoms than those named may lie well off their sites.", "forms": {"A": {"r2SCAN_energy_eV": 0.0, "is": "Re on a site of W, with a site of W empty 3.2 Å from its own. Nearest to the guest are 8 W at 2.70 to 2.76 Å and 5 W at 3.16 to 3.20 Å."}, "B": {"r2SCAN_energy_eV": -0.02, "is": "Re on a site of W, with a site of W empty 2.7 Å from its own. Nearest to the guest are 7 W at 2.70 to 2.73 Å and 6 W at 3.15 to 3.17 Å."}, "C": {"r2SCAN_energy_eV": 0.18, "is": "Re on a site of W, with a site of W empty 4.5 Å from its own. Nearest to the guest are 8 W at 2.74 Å and 6 W at 3.15 to 3.17 Å."}, "D": {"r2SCAN_energy_eV": 2.67, "is": "Re between the sites, which leaves two sites empty, 2.7 Å apart. Nearest to the guest are 7 W at 2.60 to 2.69 Å."}}, "hops": [{"hop": 1, "between": ["B", "A"], "largest_moves": "W by 2.7 Å", "r2SCAN_energies_along_it_eV": [-0.02, 0.54, 1.4, 1.63, 1.6, 1.38, 0.45, 0.0]}, {"hop": 2, "between": ["B", "B"], "largest_moves": "Re by 2.8 Å", "r2SCAN_energies_along_it_eV": [-0.02, 0.53, 1.51, 1.74, 1.74, 1.52, 0.68, -0.02], "is_the_highest": true}], "a_sequence_of_hops_that_repeats": [1, 1, 2], "at_the_highest_saddle": "Nearest to the guest are 6 W at 2.66 to 2.68 Å and 3 W at 3.27 Å."}, "r2SCAN_as_relaxed_by_sites_in_the_supercell_eV": {"128": 1.75}, "structures": {"about": "The cells are the host's r²SCAN ones. The atoms are those within 4.5 Å of the guest, in Å from it, as r²SCAN relaxed them. The saddle needn't lie beside the lowest form.", "space_group": "Im-3m (229)", "conventional_cell_ang": [[3.169, 0.0, 0.0], [0.0, 3.169, 0.0], [0.0, 0.0, 3.169]], "supercell_ang": [[0.0, 12.676, 0.0], [12.676, 0.0, 0.0], [0.0, 0.0, -12.676]], "lowest_form": ["Re 0.00 0.00 0.00", "W 1.56 -1.56 -1.56", "W 1.56 -1.56 1.56", "W 1.56 1.56 -1.56", "W 1.56 1.56 1.56", "W -1.62 -1.58 -1.58", "W -1.62 -1.58 1.58", "W -1.62 1.58 -1.58", "W -1.62 1.58 1.58", "W -0.03 0.00 3.16", "W -0.03 3.16 0.00", "W -0.03 -3.16 0.00", "W -0.03 0.00 -3.16", "W -3.20 0.00 0.00", "W 3.13 0.00 -3.14", "W 3.13 -3.14 0.00", "W 3.13 3.14 0.00", "W 3.13 0.00 3.14", "W -0.02 -3.16 -3.15", "W -0.02 3.16 -3.15", "W -0.02 -3.15 3.16", "W -0.02 3.16 3.16"], "highest_saddle": ["Re 0.00 0.00 0.00", "W -0.93 -0.92 -2.31", "W 2.31 -0.92 0.92", "W -0.93 2.31 0.92", "W 0.68 0.68 2.50", "W 0.68 -2.50 -0.68", "W -2.50 0.68 -0.68", "W 2.23 -0.89 -2.23", "W -0.89 2.23 -2.23", "W 2.23 2.23 0.89", "W 0.65 -2.45 2.45", "W -2.45 0.65 2.45", "W -2.45 -2.45 -0.65", "W 2.25 2.25 -2.25", "W 0.67 0.67 -3.83", "W 3.83 0.67 -0.67", "W 0.67 3.83 -0.67", "W -0.91 -0.91 4.06", "W -0.91 -4.06 0.91", "W -4.06 -0.91 0.91", "W -2.49 -2.49 2.49"]}, "notes_on_the_results": {"doubts": ["The final single points moved r²SCAN's barrier by +0.27 eV, so it depends on the k-points, or on which electronic state a run finds."]}, "warnings_in_any_run_including_those_set_aside": {"cutoff_below_recommended": "The cutoff of 420 eV is below the recommended 500 eV.", "neb_electronic_states": "The barrier may be based on energies from two different electronic states."}, "run_times": ["a stretch of the search, which is many r²SCAN relaxations and elastic bands, in our DFT code, 2 runs (127 atoms): 2,374 to 6,089 s each on 32 vCPUs (AMD EPYC).", "r²SCAN single point, at the higher cutoff and on the finer mesh, in our DFT code, 5 runs (127 atoms): 293 to 335 s each on 16 vCPUs (AMD EPYC).", "r²SCAN single point, at the higher cutoff and on the finer mesh, in our DFT code, 5 runs (127 atoms): 487 to 599 s each on 32 vCPUs (AMD EPYC).", "r²SCAN relaxation and single point of a cell without the pair, in our DFT code, 3 runs (127 to 128 atoms): 449 to 491 s each on 16 vCPUs (AMD EPYC).", "r²SCAN relaxation and single point of a cell without the pair, in our DFT code, 3 runs (127 to 128 atoms): 594 to 635 s each on 32 vCPUs (AMD EPYC)."]}